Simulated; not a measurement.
{"material": "amorphous SiO₂/largely crystalline HfO₂ with an oxide layer of 75% B and 25% Ce", "family": "dipole layers between amorphous silica and largely crystalline hafnia", "design": {"dopant": "B", "codopant": "Ce", "share": 25}, "added_cations_1e14_per_cm2": {"B": 5.44, "Ce": 1.81}, "method": "Learned potentials made this structure. NEP89 quenched the two films, and PET-MAD relaxed them, and then, with every mass set to 25 u, melted the middle of the stack at 5000 K, held it at 3200 K for 4.5 ps, cooled it to 1400 K in 9 ps and then to 100 K, and relaxed it. r²SCAN at 500 eV (PAW, Γ point, dipole correction) then relaxed it for up to 12 steps, towards 0.12 eV/Å. Atoms tagged 0 stayed where the potentials put them, and those tagged 2 moved as one body. The undoped stacks' and crystalline oxides' values were calculated beforehand in the DFT code, with the same PAW files. A threshold shift is the vacuum step of a blank, which is the same stack with a layer of HfO₂, less this stack's.", "check_against_measurements": "This method missed its check: for six elements, differences between mean shifts were 0.32 V off, where 0.25 was allowed and predicting no change gives 0.44. That supports a large change's direction, and not its size. The other quantities are unchecked. No measured shift was compared for B. No measured shift was compared for Ce.", "limits": "There is no silicon channel, gate metal or fixed charge, and the layer was put at the interface by hand. The potentials have no explicit long-range electrostatics. PET-MAD's energies favour large dipoles more than r²SCAN's do, so it probably exaggerates differences between layers. The slab's free faces can set its gap. The melt's height is fixed by an assumed volume for each oxide, which the added thickness mostly repeats.", "note": "This is one small glass. Its step scatters from glass to glass by 0.6 to 1.2 V, depending on the layer, so only the mean of many is a prediction. A state's shares are as the DFT code divides it among the atoms, and another division would give other shares.", "zero_of_the_shifts": "The blank only adds HfO₂ to HfO₂, which should shift nothing, yet its vacuum step lies 0.26 ± 0.05 V from that of the stack with no layer, for an unknown cause. So the zero of these shifts is unsure by about that much, and those from the blank were mostly more negative than the measured ones.", "threshold_shift_of_all_cells_V": {"mean": -0.508, "standard_error": 0.073, "cells": 122, "mean_from_the_stack_with_no_layer": -0.241}, "r2SCAN": {"vacuum_step_hafnia_less_silica_eV": -0.051, "slab_gap_eV": 1.353, "highest_filled_state_shares": {"O": 0.94, "Si": 0.0, "Hf": 0.05, "Ce": 0.01, "B": 0.0}, "lowest_empty_state_shares": {"O": 0.03, "Si": 0.0, "Hf": 0.0, "Ce": 0.97, "B": 0.0}, "threshold_shift_V": -0.403, "largest_force_left_eV_per_angstrom": 0.069, "dopants": {"B": {"effective_coordination_number": 2.96, "oxygen_bond_angstrom": 1.373, "share_of_its_oxygens_on_Si": 0.59, "share_of_its_oxygens_on_Hf": 0.29}, "Ce": {"effective_coordination_number": 4.2, "oxygen_bond_angstrom": 2.164, "share_of_its_oxygens_on_Si": 0.44, "share_of_its_oxygens_on_Hf": 0.44}}, "Si_O_Si_bridges": 40, "oxygens_on_one_Si": 16, "O_O_bonds": 0}, "structure_from_the_learned_potentials": {"cell_angstrom": [10.5, 10.5, 29.0], "elements": "O O Si Si Si O O O Si O O Si O O Si O Si O Si Si O O O O O Si O Si O O O O Si O Si Si O O Si O O O O Si O O O O O O Si O O Si O O O O O O Si O Si O Si Si O O O Si Si O O O O O O O Hf O O Hf O Hf O Hf Hf O Hf O Hf Hf O O Hf O O O Hf O O O O O O Hf O O Hf O O Hf O O Hf O Hf O Hf O Hf Hf Hf O Hf O Hf O O O Hf O O O O O O O O O Hf O O Hf O Ce O B O O O B B O O O O O O O O B Ce B B", "tags": "111000111001100110111010000111100000001000100111101011110011111010111000221111211121221112211211222122211221112111112111122122111212121122111112111111111111111111111", "positions_angstrom": [[5.323, 9.5, 10.707], [1.278, 1.974, 10.379], [0.77, 6.512, 11.278], [5.177, 0.056, 6.887], [10.236, 8.836, 7.272], [8.065, 0.122, 8.586], [5.318, 7.717, 12.499], [2.051, 10.012, 10.201], [6.182, 2.969, 11.364], [1.141, 4.42, 7.666], [4.697, 5.555, 5.706], [1.505, 5.314, 14.21], [9.6, 0.5, 10.738], [2.021, 5.082, 5.301], [1.091, 3.98, 6.1], [3.272, 7.859, 10.904], [8.224, 8.646, 15.574], [6.965, 6.523, 6.849], [9.017, 9.894, 9.735], [4.854, 5.12, 9.476], [1.243, 6.143, 9.74], [5.476, 10.496, 8.45], [8.024, 6.728, 9.222], [4.266, 1.364, 6.487], [8.49, 2.088, 6.857], [3.159, 6.142, 5.832], [2.283, 10.496, 5.516], [5.299, 0.467, 9.962], [9.68, 6.29, 11.25], [9.943, 2.642, 12.243], [5.224, 6.672, 9.923], [9.384, 10.019, 6.476], [2.674, 8.983, 6.03], [4.204, 9.258, 6.607], [2.622, 1.268, 6.5], [8.585, 3.684, 6.513], [8.774, 4.814, 7.693], [2.877, 6.382, 7.419], [2.354, 0.999, 9.664], [6.706, 0.15, 6.28], [2.934, 7.616, 5.148], [1.292, 8.655, 6.861], [1.016, 0.574, 12.573], [8.154, 0.487, 7.008], [1.854, 2.555, 5.921], [8.361, 8.714, 10.708], [3.284, 4.771, 9.309], [5.187, 0.512, 14.034], [5.329, 4.083, 10.603], [9.471, 7.399, 7.08], [4.886, 7.908, 10.957], [7.084, 4.106, 5.922], [7.306, 6.274, 11.698], [0.179, 1.456, 11.487], [6.39, 1.596, 10.465], [7.528, 7.275, 15.136], [10.009, 3.853, 5.667], [5.543, 4.683, 8.07], [2.69, 9.498, 12.879], [0.842, 8.123, 11.532], [8.362, 7.068, 10.742], [5.451, 5.742, 14.692], [2.201, 8.949, 11.377], [2.164, 1.002, 8.059], [7.067, 5.735, 15.069], [2.068, 5.464, 8.482], [0.56, 4.034, 14.434], [3.888, 1.277, 10.106], [4.772, 3.607, 19.066], [8.352, 6.4, 7.712], [6.032, 5.204, 6.596], [10.206, 9.215, 8.853], [9.335, 3.319, 22.208], [1.829, 10.18, 21.589], [0.001, 8.514, 19.511], [4.412, 4.312, 16.286], [7.546, 9.049, 17.0], [1.746, 0.058, 14.806], [3.272, 8.58, 22.037], [2.2, 3.362, 18.101], [7.667, 4.58, 20.22], [8.581, 8.822, 18.765], [9.914, 8.664, 23.852], [5.88, 3.767, 20.843], [1.86, 1.585, 23.514], [3.041, 1.544, 21.851], [5.952, 10.341, 17.475], [4.977, 5.713, 20.982], [6.202, 3.011, 16.588], [4.089, 3.362, 22.003], [8.646, 1.401, 22.003], [0.6, 0.062, 19.83], [1.825, 6.314, 17.714], [6.77, 4.736, 22.748], [5.943, 10.41, 20.837], [9.367, 0.591, 14.281], [9.726, 7.014, 21.966], [7.172, 7.727, 23.779], [5.897, 6.6, 22.827], [7.356, 1.119, 13.191], [9.84, 10.155, 21.712], [1.465, 3.536, 21.714], [1.941, 8.632, 23.667], [6.766, 1.99, 21.276], [4.95, 9.105, 16.181], [0.586, 6.906, 23.427], [1.683, 6.795, 21.729], [1.859, 1.726, 20.103], [5.966, 7.307, 19.802], [2.82, 8.187, 20.097], [1.852, 5.011, 23.737], [3.225, 1.662, 18.438], [9.726, 1.586, 20.112], [3.147, 5.162, 14.42], [8.706, 1.751, 18.117], [4.346, 1.071, 19.997], [8.68, 5.223, 21.968], [7.758, 6.956, 18.725], [0.874, 3.638, 19.667], [7.355, 5.057, 16.499], [1.29, 6.962, 19.69], [2.983, 5.156, 22.028], [0.472, 3.368, 23.408], [9.87, 3.48, 18.361], [8.342, 8.523, 22.374], [9.856, 1.403, 23.695], [0.294, 0.129, 16.202], [10.269, 5.376, 20.008], [7.634, 8.94, 20.42], [7.339, 10.317, 22.372], [3.653, 5.014, 18.189], [9.876, 5.194, 23.748], [7.3, 0.424, 19.05], [5.356, 8.371, 21.59], [7.359, 6.811, 21.414], [4.92, 6.445, 18.35], [3.902, 6.747, 23.089], [4.268, 0.004, 22.275], [7.252, 1.213, 16.66], [5.452, 9.184, 19.092], [8.567, 5.075, 18.357], [2.455, 5.131, 19.945], [4.732, 1.478, 17.11], [0.648, 10.253, 23.302], [1.377, 5.823, 12.631], [9.196, 2.916, 14.224], [1.089, 6.357, 15.413], [7.559, 5.128, 12.403], [7.481, 3.846, 11.89], [10.008, 6.144, 17.25], [7.534, 9.572, 14.39], [4.308, 5.06, 15.112], [0.764, 6.252, 16.76], [9.79, 8.887, 15.8], [7.936, 5.213, 13.746], [9.914, 1.86, 16.372], [5.42, 2.42, 12.688], [9.774, 10.415, 18.108], [7.378, 3.29, 18.15], [7.091, 3.09, 14.881], [1.742, 0.328, 17.909], [5.974, 1.359, 13.358], [4.916, 8.904, 14.211], [8.115, 0.243, 13.949], [1.794, 10.432, 13.473]]}, "structure_after_r2SCAN": {"cell_angstrom": [10.5, 10.5, 29.0], "elements": "O O Si Si Si O O O Si O O Si O O Si O Si O Si Si O O O O O Si O Si O O O O Si O Si Si O O Si O O O O Si O O O O O O Si O O Si O O O O O O Si O Si O Si Si O O O Si Si O O O O O O O Hf O O Hf O Hf O Hf Hf O Hf O Hf Hf O O Hf O O O Hf O O O O O O Hf O O Hf O O Hf O O Hf O Hf O Hf O Hf Hf Hf O Hf O Hf O O O Hf O O O O O O O O O Hf O O Hf O Ce O B O O O B B O O O O O O O O B Ce B B", "tags": "111000111001100110111010000111100000001000100111101011110011111010111000221111211121221112211211222122211221112111112111122122111212121122111112111111111111111111111", "positions_angstrom": [[5.312, 9.518, 10.71], [1.257, 2.057, 10.327], [0.706, 6.501, 11.199], [5.177, 0.056, 6.887], [10.236, 8.836, 7.272], [8.065, 0.122, 8.586], [5.153, 7.643, 12.399], [1.926, 10.072, 10.18], [6.145, 2.99, 11.297], [1.141, 4.42, 7.666], [4.697, 5.555, 5.706], [1.39, 5.234, 14.066], [9.631, 0.496, 10.726], [2.021, 5.082, 5.301], [1.091, 3.98, 6.1], [3.211, 7.931, 10.71], [8.04, 8.573, 15.386], [6.965, 6.523, 6.849], [9.022, 9.904, 9.732], [4.83, 5.14, 9.451], [1.201, 6.172, 9.671], [5.476, 10.496, 8.45], [7.971, 6.772, 9.195], [4.266, 1.364, 6.487], [8.49, 2.088, 6.857], [3.159, 6.142, 5.832], [2.283, 10.496, 5.516], [5.275, 0.481, 9.95], [9.62, 6.286, 11.17], [9.849, 2.689, 12.133], [5.188, 6.707, 9.824], [9.384, 10.019, 6.476], [2.674, 8.983, 6.03], [4.204, 9.258, 6.607], [2.622, 1.268, 6.5], [8.585, 3.684, 6.513], [8.774, 4.814, 7.693], [2.877, 6.382, 7.419], [2.318, 1.04, 9.659], [6.706, 0.15, 6.28], [2.934, 7.616, 5.148], [1.292, 8.655, 6.861], [1.06, 0.744, 12.554], [8.154, 0.487, 7.008], [1.854, 2.555, 5.921], [8.338, 8.738, 10.701], [3.264, 4.77, 9.309], [5.131, 0.53, 13.965], [5.273, 4.122, 10.597], [9.471, 7.399, 7.08], [4.815, 7.927, 10.855], [7.084, 4.106, 5.922], [7.26, 6.297, 11.662], [0.168, 1.525, 11.441], [6.362, 1.63, 10.389], [7.272, 7.237, 14.942], [10.009, 3.853, 5.667], [5.543, 4.683, 8.07], [2.628, 9.517, 12.775], [0.801, 8.103, 11.493], [8.313, 7.096, 10.714], [5.342, 5.581, 14.461], [2.132, 8.958, 11.289], [2.164, 1.002, 8.059], [6.925, 5.664, 14.909], [2.068, 5.464, 8.482], [0.505, 3.92, 14.315], [3.856, 1.265, 10.11], [4.5, 3.513, 18.853], [8.352, 6.4, 7.712], [6.032, 5.204, 6.596], [10.206, 9.215, 8.853], [9.066, 3.241, 21.988], [1.56, 10.102, 21.37], [-0.239, 8.434, 19.298], [4.241, 4.231, 16.091], [7.332, 8.995, 16.786], [1.647, -0.035, 14.738], [3.002, 8.502, 21.818], [1.954, 3.285, 17.872], [7.399, 4.503, 20.004], [8.352, 8.713, 18.562], [9.644, 8.585, 23.633], [5.613, 3.684, 20.646], [1.59, 1.507, 23.294], [2.771, 1.465, 21.632], [5.736, 10.279, 17.289], [4.707, 5.635, 20.764], [5.989, 2.915, 16.399], [3.82, 3.284, 21.784], [8.377, 1.322, 21.784], [0.357, -0.011, 19.622], [1.614, 6.247, 17.495], [6.501, 4.658, 22.529], [5.676, 10.336, 20.637], [9.295, 0.485, 14.083], [9.457, 6.935, 21.747], [6.903, 7.648, 23.559], [5.628, 6.522, 22.608], [7.283, 1.08, 13.033], [9.571, 10.076, 21.493], [1.195, 3.457, 21.495], [1.671, 8.553, 23.448], [6.494, 1.914, 21.073], [4.717, 9.032, 15.998], [0.317, 6.828, 23.208], [1.414, 6.717, 21.509], [1.61, 1.66, 19.878], [5.7, 7.228, 19.583], [2.569, 8.105, 19.876], [1.583, 4.932, 23.517], [2.997, 1.605, 18.233], [9.488, 1.519, 19.901], [3.024, 5.142, 14.252], [8.47, 1.669, 17.924], [4.092, 1.004, 19.8], [8.41, 5.145, 21.749], [7.512, 6.876, 18.506], [0.628, 3.559, 19.445], [7.19, 4.993, 16.332], [1.046, 6.889, 19.469], [2.714, 5.078, 21.809], [0.202, 3.29, 23.189], [9.633, 3.396, 18.135], [8.073, 8.445, 22.154], [9.586, 1.325, 23.476], [0.1, 0.032, 16.037], [10.009, 5.304, 19.78], [7.385, 8.863, 20.192], [7.07, 10.238, 22.152], [3.409, 4.935, 17.978], [9.607, 5.116, 23.529], [7.036, 0.377, 18.85], [5.087, 8.293, 21.371], [7.085, 6.74, 21.191], [4.686, 6.356, 18.117], [3.632, 6.668, 22.87], [3.998, -0.074, 22.056], [7.041, 1.128, 16.447], [5.217, 9.11, 18.875], [8.336, 4.997, 18.181], [2.196, 5.053, 19.721], [4.514, 1.404, 16.926], [0.378, 10.175, 23.082], [1.296, 5.739, 12.494], [9.088, 2.853, 14.13], [0.889, 6.297, 15.206], [7.528, 5.124, 12.318], [7.451, 3.861, 11.775], [9.791, 6.064, 17.031], [7.418, 9.509, 14.173], [4.185, 4.972, 14.922], [0.55, 6.182, 16.554], [9.604, 8.773, 15.638], [7.902, 5.166, 13.658], [9.718, 1.77, 16.179], [5.37, 2.428, 12.602], [9.527, 10.336, 17.905], [7.135, 3.199, 17.958], [6.964, 3.033, 14.726], [1.511, 0.246, 17.718], [5.918, 1.36, 13.269], [4.822, 8.909, 14.056], [8.035, 0.173, 13.757], [1.747, 10.457, 13.406]]}, "run_times": ["melt and quench of 2 cells with the learned potential PET-MAD, 64 runs (165 atoms): 2,127 to 4,550 s each on 4 vCPUs (AMD EPYC, Intel Xeon).", "r²SCAN relaxation, 126 runs (165 atoms): 375 to 9,217 s each on 16 vCPUs (AMD EPYC, Intel Xeon).", "HSE06 single point, 3 runs (165 atoms): 893 to 955 s each on 16 vCPUs (Intel Xeon).", "r²SCAN relaxation, with no result as it passed its time limit: 21,604 s on 16 vCPUs (Intel Xeon)."]}